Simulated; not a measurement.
{"formula": "Sb2S3", "space_group": "Pnma", "property": "point defect", "of": {"defect": "Sn on Sb's site", "site": ["Sb", "4c", 0.3525, 0.25, 0.9652]}, "method": {"name": "r²SCAN+rVV10 supercell at one k-point, searched from several starting structures in PBEsol, corrected for its size, and set against HSE06's band edges, with the energies of the states that are stable or nearly so from a larger supercell of 120 atoms", "program": "VASP 6.6.1, with our DFT code for the band edges and the permittivity, and pydefect 0.10.1 for the correction", "known_error": "Twenty donors' levels were 0.15 eV from measured ones on average, but the seven deeper than 0.1 eV were 0.4 off and the worst 1.4; formation energies were 0.5 eV off for Schottky and Frenkel pairs, nearly all in halides, and a like calculation of neutral oxygen vacancies was 0.8 eV off; those tests had no larger supercell."}, "notes": ["Only the nearest neighbours are listed, so longer bonds may be left out. An element's sites are numbered in the order in which the structure lists them.", "The remaining notes are on the crystal's structure and ground state.", "The gap in r²SCAN+rVV10 is typically 20 to 30% too narrow, by our tests."], "caution": "Some of these results are doubtful; see the notes after them.", "values": {"host_band_gap_eV": 1.82, "stable_charges": [1, -1], "further_charges_may_be_stable": true, "transition_levels": [{"charges": "+1/-1", "above_valence_band_eV": 0.65, "below_conduction_band_eV": 1.18}], "formation_energy_with_fermi_level_at_valence_band_top_eV": {"+1": -0.05, "0": 0.69, "-1": 1.24}, "formation_energy_with_fermi_level_in_mid_gap_eV": 0.33, "growth_for_these_energies": {"favours_the_defect": "most", "chemical_potentials_from_elements_at_0_K_eV": {"Sn": -0.51, "Sb": 0.0}, "in_equilibrium_with": ["solid Sn₂S₃ from the Materials Project"]}, "capture_of_a_carrier": {"charge_before": 0, "captures": "electron", "zero_phonon_line_eV": 1.27, "relaxation_energy_eV": 0.45, "mean_phonon_energy_meV": 24, "huang_rhys_factor": 18.7, "classical_barrier_to_nonradiative_capture_eV": 0.36, "emission_peak_if_radiative_eV": 0.81, "emission_width_at_300_K_eV": 0.37}}, "structure": {"cell": {"a": 11.472, "b": 3.841, "c": 11.215}, "sites": [["Sb", "4c", 0.029, 0.25, 0.1734], ["Sb", "4c", 0.3525, 0.25, 0.9652], ["S", "4c", 0.0496, 0.25, 0.6224], ["S", "4c", 0.2048, 0.25, 0.3092], ["S", "4c", 0.376, 0.25, 0.5607]], "relaxed_in": "r²SCAN+rVV10", "starting_structure": "a measured one from the Crystallography Open Database"}, "ground_state": {"method": "r²SCAN+rVV10", "program": "our DFT code", "energy_above_hull_meV_per_atom": 0, "magnetic_order": "none"}, "notes_on_the_results": {"notes": ["Charges from +1 to −1 were calculated, in a supercell of 60 atoms whose images lie 11.2 Å apart. There, at one mean-value k-point, away from Γ, VASP relaxed 25 defect structures with PBEsol, and then, with r²SCAN+rVV10, the best at each charge that the defect held. A relaxation stops, often at its first step in the second functional, once it is predicted to gain under 4 meV more in the first or 8 meV in the second, and that gain is counted. One that runs out of steps may have up to 50 meV left. The size correction (after Kumagai and Oba) uses a static permittivity of 11 to 124 by axis. Each of two sites of Sb had its own search through the charges. The numbers here are for the site Sb2, on which the defect costs least in r²SCAN+rVV10, to within 0.05 eV, at a charge of +1.", "Aligned by the mean electrostatic potential, HSE06's valence-band top lies 0.21 eV below r²SCAN+rVV10's, and its conduction-band bottom 0.17 eV above r²SCAN+rVV10's, whose gap is 1.45 eV with the supercell's settings. These values leave out spin–orbit coupling, which narrows the ground state's gap by 0.05 eV. Unless it is said below, a deep level stays put while those edges move, so its depth changes by that edge's shift.", "With r²SCAN+rVV10, VASP also relaxed the states that are stable or nearly so in a larger supercell, of 120 atoms whose images lie 16.0 Å apart, and corrected them likewise. That changed their energies by 0.00 eV at +1, +0.01 eV at 0, +0.01 eV at 0 with the hole trapped and +0.01 eV at −1. The results include those changes, while the structures, the relaxation that follows a capture and any other state's energy are the first cell's. Counting from the valence-band top, the first cell alone gave (+1/−1) at 0.64 eV.", "The level (+1/−1) takes more than one electron at once, but there the charge 0 lies 0.09 eV higher, so near that a negative U isn't shown.", "At a charge of −1, it has 5 S at 2.64 to 2.90 Å, where Sb had 5 S at 2.47 to 2.84 Å. At a charge of +1, it has 5 S at 2.41 to 2.61 Å, where Sb had 5 S at 2.47 to 2.84 Å, and lies 0.5 Å off the site.", "At a charge of 0 the defect can capture an electron from the conduction-band bottom, which frees 1.27 eV. The atoms then move, by 4.4 amu^½ Å in mass-weighted distance, and give 0.45 eV to phonons, so the emission peaks at 0.81 eV. Of that relaxation, 0.14 eV is the correction for the cell's size, mostly for the ions' polarisation beyond it. The motion and its forces are only those within the cell. By the forces that set off that motion, the phonons' mean energy is 24 meV, and so the Huang–Rhys factor is 19. That makes the band 0.25 eV wide at half its height in the cold, and 0.37 eV at 300 K. The two states' parabolas cross 0.36 eV up, which is the classical barrier to capture without light. Any error in HSE06's gap passes into these energies. This capture is at the level (0/−1), 0.56 eV above the valence-band top and 1.27 eV below the conduction-band bottom. That isn't among the levels above, since the state at a charge of 0 misses being stable by 0.09 eV where it comes nearest. In that state, with one unpaired electron and 34% of the atoms' spin on one Sn, it has 5 S at 2.52 to 2.78 Å, where Sb had 5 S at 2.47 to 2.84 Å. Stiff modes rule the phonons' mean energy, so the Huang–Rhys factor is a lower bound. In our tests in GaN, this method's emission peaks were 0.15 to 0.9 eV too low.", "The levels on the other site are only for information, and are from r²SCAN+rVV10's energies in the first supercell, counted from HSE06's valence-band top. On Sb1 it costs 0.06 eV less in mid-gap, and has (+1/−1) at 0.53 eV.", "With the Fermi level less than 0.05 eV above the valence-band top, or less than 0.58 eV below the conduction-band bottom, its energy is below zero, so it would form until it had pushed the Fermi level back.", "The remaining notes are on the crystal's structure and ground state.", "Only estimates put some other structures of this formula higher, so one may still be lower. They rest partly on a stored DFT result in ABINIT's r²SCAN, shifted by a fit to the scale of our DFT code's r²SCAN+rVV10, and partly on a structure that a learned potential relaxed, and DFT didn't."]}, "run_times": {"this_property": ["Our DFT code, r²SCAN single point, 2 runs (20 atoms): 10 s (20 k-points) and 14 s (90 k-points) on 4 vCPUs.", "Our DFT code, r²SCAN single point with band energies, 6 runs (20 atoms): from 13 s (48 k-points, bands at 4 k-points) to 35 s (20 k-points, bands at 16 k-points) on 4 vCPUs, summing to 2.1 min.", "Our DFT code, HSE06 single point with band energies (20 atoms, 32 k-points, bands at 2 k-points): 1.9 min on 32 vCPUs (AMD EPYC).", "Our DFT code, r²SCAN DFPT Γ-point phonons, permittivity and Born charges with their ground state (20 atoms, 32 k-points, further k-points of its own for the field's response): 2.3 min on 16 vCPUs (AMD EPYC).", "Our DFT code, r²SCAN DFPT Γ-point phonons with their ground state (20 atoms, 126 k-points): 2.0 min on 16 vCPUs (AMD EPYC).", "pydefect, finite-size charge corrections, 37 runs: 2 to 6 s each on 4 vCPUs, summing to 1.8 min.", "Its runs, timed or not, include those on the perfect crystal, and any on an element, but not those behind its hull of competing phases."]}}